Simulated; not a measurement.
{"formula": "RbKNa2S2", "space_group": "P4mm", "property": "effective masses", "method": {"name": "r²SCAN+rVV10 without spin–orbit coupling or phonons, as the bare bands' conductivity masses, averaged over each edge's carriers at 300 K", "program": "The DFT code and BoltzTraP2 26.3.1", "known_error": "In our tests against HSE06 with spin–orbit coupling, r²SCAN's mean masses were 8% off for the electrons of 12 semiconductors and 13% off for the holes of nine, which were mostly too light."}, "notes": ["A carrier's mass is the harmonic mean over directions.", "The distance to the next band is the least at one k-point, among the states within 0.1 eV of the edge.", "Spin–orbit coupling splits a degenerate valence top, and can make the holes' density-of-states mass lighter.", "The remaining notes are on the crystal's structure and ground state.", "The gap in r²SCAN+rVV10 is typically 20 to 30% too narrow, by our tests."], "values": {"electron_mass_mₑ": 0.32, "electron_masses_by_direction_mₑ": {"in the ab plane": 0.32, "along c": 0.31}, "electron_density_of_states_mass_mₑ": 0.31, "effective_density_of_conduction_states_at_300_K_per_cm3": 4.4e+18, "conduction_bottom_at": "Γ", "distance_to_the_next_conduction_band_eV": 1.2, "hole_mass_mₑ": 2.4, "hole_masses_by_direction_mₑ": {"in the ab plane": 1.7, "along c": 11}, "hole_density_of_states_mass_mₑ": 4.5, "effective_density_of_valence_states_at_300_K_per_cm3": 2.4e+20, "valence_top_at": "Z", "distance_to_the_next_valence_band_eV": 0.0}, "structure": {"cell": {"a": 4.61, "c": 7.435}, "sites": [["Rb", "1a", 0, 0, 0], ["K", "1b", 0.5, 0.5, 0.2956], ["Na", "2c", 0.5, 0, 0.6475], ["S", "1a", 0, 0, 0.437], ["S", "1b", 0.5, 0.5, 0.8594]], "relaxed_in": "r²SCAN+rVV10", "starting_structure": "a calculated one from the Open Quantum Materials Database"}, "ground_state": {"method": "r²SCAN+rVV10", "program": "dft", "energy_above_hull_meV_per_atom": 9, "magnetic_order": "none"}, "notes_on_the_results": {"notes": ["Two bands meet at the valence top, to within 5 meV."]}, "run_times": {"this_property": ["r²SCAN+rVV10 single point with band energies, 5 runs (6 atoms, 75 k-points): from 5 s (bands at 1 k-point) to 12 s (bands at 133 k-points) on 4 vCPUs (AMD EPYC), summing to 40 s.", "r²SCAN+rVV10 single point with band energies, 2 runs (6 atoms, 75 k-points, bands at 320 k-points): 7 to 8 s each on 16 vCPUs (AMD EPYC).", "BoltzTraP2, band interpolation and Boltzmann transport (6 atoms, 6 bands, 327 irreducible k-points): 14 s on 4 vCPUs (Intel Xeon).", "Together these used 7.6 vCPU-minutes."]}}